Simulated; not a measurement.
{"material": "amorphous SiO₂/largely crystalline HfO₂ with an oxide layer of 50% Na and 50% Nb", "family": "dipole layers between amorphous silica and largely crystalline hafnia", "design": {"dopant": "Na", "codopant": "Nb", "share": 50}, "added_cations_1e14_per_cm2": {"Na": 3.63, "Nb": 3.63}, "method": "Learned potentials made this structure. NEP89 quenched the two films, and PET-MAD relaxed them, and then, with every mass set to 25 u, melted the middle of the stack at 5000 K, held it at 3200 K for 4.5 ps, cooled it to 1400 K in 9 ps and then to 100 K, and relaxed it. r²SCAN at 500 eV (PAW, Γ point, dipole correction) then relaxed it for up to 12 steps, towards 0.12 eV/Å. Atoms tagged 0 stayed where the potentials put them, and those tagged 2 moved as one body. The undoped stacks' and crystalline oxides' values were calculated beforehand in the DFT code, with the same PAW files. A threshold shift is the vacuum step of a blank, which is the same stack with a layer of HfO₂, less this stack's.", "check_against_measurements": "This method missed its check: for six elements, differences between mean shifts were 0.32 V off, where 0.25 was allowed and predicting no change gives 0.44. That supports a large change's direction, and not its size. The other quantities are unchecked. No measured shift was compared for Na. No measured shift was compared for Nb.", "limits": "There is no silicon channel, gate metal or fixed charge, and the layer was put at the interface by hand. The potentials have no explicit long-range electrostatics. PET-MAD's energies favour large dipoles more than r²SCAN's do, so it probably exaggerates differences between layers. The slab's free faces can set its gap. The melt's height is fixed by an assumed volume for each oxide, which the added thickness mostly repeats.", "note": "This is one small glass. Its step scatters from glass to glass by 0.6 to 1.2 V, depending on the layer, so only the mean of many is a prediction. A state's shares are as the DFT code divides it among the atoms, and another division would give other shares.", "zero_of_the_shifts": "The blank only adds HfO₂ to HfO₂, which should shift nothing, yet its vacuum step lies 0.26 ± 0.05 V from that of the stack with no layer, for an unknown cause. So the zero of these shifts is unsure by about that much, and those from the blank were mostly more negative than the measured ones.", "threshold_shift_of_all_cells_V": {"mean": -1.181, "standard_error": 0.086, "cells": 126, "mean_from_the_stack_with_no_layer": -0.92}, "r2SCAN": {"vacuum_step_hafnia_less_silica_eV": 0.432, "slab_gap_eV": 3.111, "highest_filled_state_shares": {"Si": 0.06, "O": 0.93, "Hf": 0.0, "Nb": 0.0, "Na": 0.01}, "lowest_empty_state_shares": {"Si": 0.0, "O": 0.32, "Hf": 0.05, "Nb": 0.63, "Na": 0.0}, "threshold_shift_V": -2.574, "largest_force_left_eV_per_angstrom": 0.064, "dopants": {"Na": {"effective_coordination_number": 3.41, "oxygen_bond_angstrom": 2.34, "share_of_its_oxygens_on_Si": 0.83, "share_of_its_oxygens_on_Hf": 0.33}, "Nb": {"effective_coordination_number": 4.57, "oxygen_bond_angstrom": 1.928, "share_of_its_oxygens_on_Si": 0.16, "share_of_its_oxygens_on_Hf": 0.74}}, "Si_O_Si_bridges": 42, "oxygens_on_one_Si": 12, "O_O_bonds": 0}, "structure_from_the_learned_potentials": {"cell_angstrom": [10.5, 10.5, 29.0], "elements": "Si Si O O O Si O Si Si O O Si O O Si O O O O O O Si O O Si Si Si Si O O O Si O O O O Si O Si O O O O O Si O O O Si O O Si O Si O O Si O O O Si O Si O O O O O Si O Si O Hf O Hf O O O O O O O O O Hf Hf Hf Hf O O O O O O O Hf Hf Hf O O O O O Hf Hf O O O O Hf O Hf O O O Hf O Hf Hf O Hf O O Hf O O O O Hf Hf Hf O Hf O O O O O Hf O Hf O O O O O O O O Nb O O Nb O Na Na O O Na O O Nb Nb Na", "tags": "11010011101110000100101101000010011000100000001101111100010111110011101111111111112121212122211211222122222122221212212212121221212111212111122211111111111111111111", "positions_angstrom": [[9.393, 6.305, 11.454], [5.75, 7.58, 9.508], [6.332, 1.3, 5.182], [2.238, 5.783, 12.419], [5.314, 8.679, 8.389], [4.929, 1.329, 6.036], [4.798, 1.914, 11.461], [7.436, 4.166, 10.416], [4.647, 9.116, 15.701], [9.841, 3.925, 6.909], [5.786, 4.284, 10.426], [9.664, 0.274, 12.162], [1.157, 3.455, 11.457], [1.359, 10.039, 5.428], [8.41, 9.022, 7.376], [3.289, 8.158, 5.609], [5.456, 6.79, 6.405], [8.075, 5.393, 11.258], [3.045, 9.826, 7.621], [9.927, 9.384, 6.947], [4.492, 6.7, 10.029], [8.284, 3.799, 7.371], [2.436, 1.528, 10.249], [10.43, 9.441, 12.784], [10.483, 0.13, 6.074], [9.977, 8.08, 13.642], [7.74, 1.018, 5.956], [6.879, 6.454, 7.1], [4.402, 2.863, 6.116], [0.426, 1.409, 6.944], [10.472, 1.101, 11.003], [3.821, 6.833, 6.388], [3.861, 0.31, 5.345], [5.591, 3.911, 13.068], [5.492, 8.08, 16.715], [8.003, 7.577, 6.771], [0.567, 2.962, 7.335], [3.082, 6.84, 7.866], [1.002, 2.239, 10.412], [7.867, 2.301, 6.943], [8.279, 9.181, 8.968], [9.19, 0.723, 5.202], [6.716, 6.516, 8.719], [3.444, 5.372, 5.761], [4.472, 10.071, 8.395], [1.948, 3.514, 6.761], [6.979, 1.787, 14.517], [4.322, 10.376, 9.946], [2.856, 9.693, 5.991], [9.987, 6.62, 12.9], [7.38, 2.822, 11.367], [3.534, 5.799, 9.072], [6.537, 8.295, 10.724], [8.597, 1.954, 14.653], [8.104, 3.951, 8.962], [0.556, 2.949, 8.953], [3.469, 4.04, 6.711], [5.482, 8.552, 14.374], [7.447, 10.14, 6.738], [8.41, 8.168, 14.003], [5.754, 3.16, 11.662], [3.315, 0.008, 12.432], [1.508, 5.047, 11.286], [0.064, 5.601, 10.628], [3.98, 4.497, 8.216], [5.157, 0.792, 7.569], [2.256, 5.259, 9.815], [8.296, 10.177, 11.458], [3.624, 0.795, 11.122], [7.414, 4.981, 6.675], [8.049, 8.888, 10.531], [9.131, 7.742, 10.781], [7.611, 7.218, 19.399], [8.281, 9.313, 16.329], [7.358, 0.187, 19.958], [0.707, 2.507, 18.123], [9.276, 2.748, 20.184], [8.109, 3.758, 17.206], [7.692, 9.13, 18.765], [9.498, 0.125, 19.572], [0.046, 5.517, 15.962], [0.487, 10.139, 17.559], [2.334, 9.558, 23.81], [8.121, 5.255, 19.224], [2.331, 2.874, 22.284], [2.064, 3.875, 18.494], [5.831, 8.123, 22.29], [7.158, 7.784, 15.495], [4.082, 6.719, 21.804], [2.712, 1.773, 15.49], [9.333, 9.554, 23.814], [7.581, 9.241, 21.997], [2.331, 1.498, 23.756], [9.453, 7.641, 20.131], [0.15, 5.122, 18.598], [4.084, 0.208, 23.381], [0.766, 6.762, 19.683], [7.629, 3.278, 19.214], [2.332, 6.748, 23.759], [0.582, 9.241, 21.994], [0.585, 6.72, 21.803], [3.843, 0.268, 17.847], [0.582, 3.991, 21.991], [5.832, 2.874, 22.284], [7.583, 0.207, 23.382], [2.329, 4.306, 23.811], [7.58, 6.721, 21.803], [2.304, 8.05, 20.081], [4.081, 1.47, 21.8], [7.582, 5.458, 23.383], [0.584, 1.469, 21.798], [9.332, 2.873, 22.284], [3.749, 2.731, 18.128], [5.833, 4.302, 23.813], [5.818, 7.676, 20.188], [4.081, 5.458, 23.385], [7.583, 1.469, 21.799], [4.563, 5.988, 16.673], [0.583, 5.457, 23.382], [9.332, 6.744, 23.757], [0.56, 1.328, 19.678], [4.082, 3.992, 21.996], [2.319, 2.682, 20.223], [9.332, 8.123, 22.288], [9.214, 1.299, 16.029], [4.085, 9.244, 21.993], [9.332, 1.493, 23.753], [8.186, 6.814, 17.227], [2.333, 8.124, 22.287], [3.992, 1.321, 19.656], [0.583, 0.208, 23.38], [6.328, 5.84, 15.419], [4.073, 6.671, 19.675], [3.542, 7.49, 17.961], [5.831, 9.552, 23.818], [1.034, 7.541, 17.686], [9.333, 4.304, 23.811], [2.225, 0.148, 19.684], [6.605, 3.834, 14.753], [2.612, 5.141, 16.986], [2.379, 9.314, 18.054], [5.833, 1.492, 23.751], [7.583, 3.992, 21.994], [5.829, 6.743, 23.759], [5.092, 3.46, 16.013], [5.084, 0.2, 15.652], [8.626, 3.59, 14.592], [9.375, 1.236, 13.406], [5.92, 2.726, 20.117], [9.094, 0.001, 17.439], [2.391, 5.438, 19.826], [0.598, 7.934, 14.816], [4.165, 1.752, 16.416], [5.192, 5.52, 18.498], [3.954, 6.965, 13.016], [5.647, 0.188, 13.359], [3.239, 6.628, 15.177], [3.027, 9.107, 15.988], [0.481, 5.859, 8.447], [7.643, 1.339, 18.327], [5.454, 0.016, 20.031], [9.208, 5.22, 17.332], [1.556, 6.726, 16.014], [1.957, 10.353, 14.223]]}, "structure_after_r2SCAN": {"cell_angstrom": [10.5, 10.5, 29.0], "elements": "Si Si O O O Si O Si Si O O Si O O Si O O O O O O Si O O Si Si Si Si O O O Si O O O O Si O Si O O O O O Si O O O Si O O Si O Si O O Si O O O Si O Si O O O O O Si O Si O Hf O Hf O O O O O O O O O Hf Hf Hf Hf O O O O O O O Hf Hf Hf O O O O O Hf Hf O O O O Hf O Hf O O O Hf O Hf Hf O Hf O O Hf O O O O Hf Hf Hf O Hf O O O O O Hf O Hf O O O O O O O O Nb O O Nb O Na Na O O Na O O Nb Nb Na", "tags": "11010011101110000100101101000010011000100000001101111100010111110011101111111111112121212122211211222122222122221212212212121221212111212111122211111111111111111111", "positions_angstrom": [[9.338, 6.346, 11.488], [5.736, 7.571, 9.508], [6.332, 1.3, 5.182], [2.207, 5.843, 12.409], [5.314, 8.679, 8.389], [4.929, 1.329, 6.036], [4.684, 2.008, 11.44], [7.394, 4.185, 10.405], [4.3, 9.308, 15.693], [9.841, 3.925, 6.909], [5.75, 4.329, 10.382], [9.486, 0.391, 12.17], [1.17, 3.484, 11.451], [1.359, 10.039, 5.428], [8.41, 9.022, 7.376], [3.289, 8.158, 5.609], [5.456, 6.79, 6.405], [8.042, 5.417, 11.23], [3.045, 9.826, 7.621], [9.927, 9.384, 6.947], [4.47, 6.708, 10.016], [8.284, 3.799, 7.371], [2.358, 1.505, 10.214], [10.202, 9.55, 12.824], [10.483, 0.13, 6.074], [9.704, 8.192, 13.672], [7.74, 1.018, 5.956], [6.879, 6.454, 7.1], [4.402, 2.863, 6.116], [0.426, 1.409, 6.944], [10.385, 1.19, 11.054], [3.821, 6.833, 6.388], [3.861, 0.31, 5.345], [5.478, 4.027, 13.028], [5.141, 8.252, 16.688], [8.003, 7.577, 6.771], [0.567, 2.962, 7.335], [3.082, 6.84, 7.866], [0.958, 2.263, 10.426], [7.867, 2.301, 6.943], [8.279, 9.181, 8.968], [9.19, 0.723, 5.202], [6.716, 6.516, 8.719], [3.444, 5.372, 5.761], [4.472, 10.071, 8.395], [1.948, 3.514, 6.761], [6.716, 1.926, 14.509], [4.31, 10.419, 9.937], [2.856, 9.693, 5.991], [9.845, 6.723, 12.949], [7.29, 2.855, 11.367], [3.514, 5.796, 9.074], [6.508, 8.298, 10.719], [8.329, 2.111, 14.615], [8.104, 3.951, 8.962], [0.556, 2.949, 8.953], [3.469, 4.04, 6.711], [5.142, 8.751, 14.356], [7.447, 10.14, 6.738], [8.118, 8.232, 13.948], [5.672, 3.238, 11.652], [3.228, 0.05, 12.404], [1.485, 5.083, 11.292], [0.031, 5.645, 10.685], [3.98, 4.497, 8.216], [5.157, 0.792, 7.569], [2.217, 5.285, 9.803], [8.185, 10.262, 11.382], [3.566, 0.832, 11.095], [7.414, 4.981, 6.675], [8.006, 8.918, 10.528], [9.091, 7.778, 10.789], [7.189, 7.403, 19.349], [7.883, 9.511, 16.246], [6.938, 0.379, 19.918], [0.272, 2.688, 18.096], [8.813, 2.922, 20.138], [7.62, 3.98, 17.096], [7.28, 9.32, 18.716], [9.084, 0.307, 19.506], [-0.347, 5.698, 15.966], [0.085, 10.294, 17.511], [1.897, 9.724, 23.776], [7.698, 5.434, 19.153], [1.895, 3.04, 22.251], [1.636, 4.05, 18.464], [5.394, 8.288, 22.256], [6.811, 7.962, 15.45], [3.645, 6.885, 21.77], [2.319, 1.951, 15.441], [8.896, 9.72, 23.781], [7.144, 9.407, 21.964], [1.894, 1.663, 23.723], [9.019, 7.808, 20.095], [-0.287, 5.291, 18.587], [3.647, 0.374, 23.348], [0.339, 6.932, 19.661], [7.187, 3.459, 19.145], [1.895, 6.914, 23.726], [0.145, 9.407, 21.96], [0.148, 6.886, 21.769], [3.458, 0.451, 17.826], [0.145, 4.157, 21.958], [5.395, 3.04, 22.251], [7.146, 0.373, 23.349], [1.893, 4.472, 23.777], [7.144, 6.887, 21.77], [1.89, 8.216, 20.048], [3.644, 1.636, 21.767], [7.146, 5.623, 23.349], [0.148, 1.635, 21.765], [8.895, 3.039, 22.25], [3.321, 2.916, 18.086], [5.396, 4.468, 23.78], [5.393, 7.854, 20.146], [3.645, 5.624, 23.351], [7.146, 1.635, 21.766], [4.2, 6.193, 16.628], [0.146, 5.623, 23.348], [8.896, 6.91, 23.723], [0.138, 1.51, 19.654], [3.646, 4.158, 21.962], [1.882, 2.865, 20.184], [8.895, 8.289, 22.255], [8.911, 1.476, 16.008], [3.648, 9.41, 21.959], [8.895, 1.659, 23.719], [7.799, 7.016, 17.182], [1.896, 8.29, 22.253], [3.577, 1.503, 19.62], [0.146, 0.374, 23.347], [5.964, 6.008, 15.382], [3.649, 6.856, 19.637], [3.134, 7.661, 17.898], [5.395, 9.718, 23.785], [0.631, 7.717, 17.694], [8.896, 4.47, 23.778], [1.802, 0.33, 19.63], [6.343, 3.984, 14.809], [2.22, 5.301, 16.946], [1.97, 9.506, 18.008], [5.396, 1.658, 23.718], [7.146, 4.158, 21.961], [5.392, 6.909, 23.726], [4.754, 3.563, 15.951], [4.721, 0.391, 15.643], [8.362, 3.741, 14.538], [9.117, 1.369, 13.376], [5.492, 2.899, 20.065], [8.698, 0.175, 17.402], [1.972, 5.62, 19.771], [0.26, 8.106, 14.889], [3.762, 1.927, 16.387], [4.774, 5.696, 18.462], [3.678, 7.295, 13.066], [5.425, 0.366, 13.425], [2.872, 6.832, 15.167], [2.68, 9.309, 15.959], [0.449, 6.048, 8.516], [7.239, 1.524, 18.268], [5.042, 0.2, 19.999], [8.792, 5.403, 17.291], [1.208, 6.868, 16.063], [1.721, 10.549, 14.166]]}, "run_times": ["melt and quench of 2 cells with the learned potential PET-MAD, 64 runs (164 atoms): 2,143 to 8,063 s each on 4 vCPUs (AMD EPYC, Intel Xeon).", "r²SCAN relaxation, 127 runs (164 atoms): 98 to 1,112 s each on 16 vCPUs (AMD EPYC, Intel Xeon).", "HSE06 single point, 3 runs (164 atoms): 463 to 929 s each on 16 vCPUs (AMD EPYC, Intel Xeon)."]}